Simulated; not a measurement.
{"formula": "V5Si4", "space_group": "P4_12_12", "property": "relaxed structure and formation energy", "method": {"name": "r²SCAN", "program": "dft", "known_error": "On magnetic metals in our tests, it missed measured formation enthalpies by 0.08 eV per atom and volumes by 2% on average. Its competing phases and elements may have used any of our builds. Put on one zero, their energies agreed within 0.13 meV per atom in nine of ten, but about one magnetic run in fifty ended in another state."}, "notes": ["A learned potential took the relaxation's first steps, and DFT finished it. No distortion of lower symmetry was looked for, except any that an order of spins or orbitals brings, so the crystal may be unstable against one.", "The hull is built from a list of measured and predicted phases of these elements, in the same method. Most of those were relaxed by a learned potential and then loosely by DFT, which in a few left the potential's cell as it was.", "In our tests the cohesive energies of 22 transition metals missed by 0.4 eV per atom on average, and a compound carries its elements' errors in proportion.", "The states at the Fermi level are averaged over about 0.1 eV.", "A label such as V1 counts that element's sites, in the structure's order.", "The formation energy is relative to bcc V and diamond Si.", "Our list of phases has no other structure of this formula, so none was compared.", "r²SCAN can give a metal moments that are too large, or that the real one lacks, and can choose the wrong order."], "structure": {"cell": {"a": 6.383, "c": 11.659}, "sites": [["V", "4a", 0.1654, 0.1654, 0], ["V", "8b", 0.0102, 0.8474, 0.1223], ["V", "8b", 0.0109, 0.3355, 0.2217], ["Si", "8b", 0.0383, 0.3058, 0.8143], ["Si", "8b", 0.137, 0.7928, 0.9188]], "relaxed_in": "r²SCAN", "before_relaxation": {"source": "a calculated one from the Open Quantum Materials Database", "space_group": "P4_12_12", "cell": {"a": 6.392, "c": 11.685}, "sites": [["V", "4a", 0.1631, 0.1631, 0], ["V", "8b", 0.0096, 0.8472, 0.1218], ["V", "8b", 0.0132, 0.3356, 0.2233], ["Si", "8b", 0.037, 0.3064, 0.8141], ["Si", "8b", 0.1359, 0.7919, 0.9176]]}}, "values": {"formation_energy_eV_per_atom": -0.508, "energy_above_hull_meV_per_atom": 77, "cohesive_energy_eV_per_atom": 5.18, "band_gap_eV": 0.0, "states_at_fermi_level_per_eV_per_atom": 0.72, "unenhanced_sommerfeld_coefficient_mJ_per_K2_per_mol_of_atoms": 1.69, "density_g_per_cm3": 5.13, "volume_Å3_per_atom": 13.2, "magnetic_order": "ferromagnetic", "kind_of_order_is_decided_in_this_method": true, "net_moment_μB_per_formula_unit": 1.91, "dimensions_of_bonding": 3, "is_polar": false, "nearest_neighbours_Å": {"V–Si": 2.36}, "neighbours": {"V1": "6 Si (2 at 2.48, 2 at 2.50 and 2 at 2.57 Å) and 8 V (2 at 2.67, 2 at 2.80 and 4 at 2.97 Å)", "V2": "6 Si at 2.36 to 2.53 Å and 8 V at 2.67 to 3.32 Å", "V3": "7 Si at 2.50 to 2.80 Å and 9 V at 2.97 to 3.32 Å", "Si1": "8 V at 2.36 to 2.71 Å and 1 Si at 2.38 Å", "Si2": "8 V at 2.36 to 2.80 Å and 1 Si at 2.38 Å"}, "lowest_mixture_of_other_formulas": [{"formula": "V5Si3", "space_group": "I4/mcm", "share_of_atoms": 0.762, "formation_energy_eV_per_atom": -0.622, "structure_is_from": "the Materials Project"}, {"formula": "VSi2", "space_group": "P6_222", "share_of_atoms": 0.238, "formation_energy_eV_per_atom": -0.464, "structure_is_from": "the Materials Project"}], "energy_above_that_mixture_meV_per_atom": 77}, "run_times": {"relaxation_and_ground_state": ["The learned potential PET-OMat, first guess at the structure, which DFT may not use (36 atoms): 9 s on 4 vCPUs (Intel Xeon).", "r²SCAN single point, 10 runs (36 atoms): from 30 s (100 k-points, light settings) to 3.4 min (192 k-points, spin-polarised) on 4 vCPUs, summing to 18 min.", "r²SCAN single point, 5 runs (spin-polarised, light settings): from 20 s (36 atoms, 100 k-points) to 2.1 min (72 atoms, 54 k-points) on 16 vCPUs, summing to 6.8 min.", "r²SCAN single point (72 atoms, 96 k-points, spin-polarised): 9 s on one H100 GPU.", "r²SCAN relaxation (36 atoms, 96 k-points, spin-polarised, 5 steps): 3.0 min on 4 vCPUs (AMD EPYC 9R45).", "r²SCAN relaxation (72 atoms, 54 k-points, spin-polarised, 5 steps): 4.2 min on 16 vCPUs (AMD EPYC).", "r²SCAN single point, 4 runs (36 atoms, 100 k-points, spin-polarised, light settings): 10 to 18 min each on 4 vCPUs (Intel Xeon), summing to 55 min.", "r²SCAN single point with band energies (36 atoms, 192 k-points, bands at 70 k-points, spin-polarised): 2.2 min on 16 vCPUs (AMD EPYC).", "Together these used 8.7 vCPU-hours and 9 s of an H100."]}}